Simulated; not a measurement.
{"material": "amorphous Al₀.₇Si₀.₃O₁.₂N₀.₃ on GaN", "family": "amorphous insulators on GaN and silicon carbide", "design": {"channel": "GaN", "host": "Al", "guest": "Si", "share": 0.3, "nitrogen": 0.2}, "what": "one cell of amorphous Al₀.₇Si₀.₃O₁.₂N₀.₃", "formula": "Al35N15O60Si15", "method": "Quenched from the melt with the learned potential PET-MAD, which also gave the vibrations, and relaxed with its cell in r²SCAN (our DFT code). The gap with vibrations is from one snapshot, so its difference from the gap at rest is noisy. A gap is at Γ. It passes over one filled level for every 20 anions, and up to as many empty ones that are spread over fewer than ten atoms. Our DFT code is version 0.2.0, and VASP is version 6.6.1, in our patched build r10. PET-MAD gives forces in two ways, as the gradient of its energy and by a quicker direct prediction, which needn't agree with it. This cell was quenched with the gradient, and the glasses in the method's own check against measurements with the direct forces. The optical permittivity is from r²SCAN in VASP.", "check_against_measurements": {"summary": "Barriers for holes were compared with 18 photoemission values from three groups, mostly of simple oxides on GaN. A change of insulator within one group's values was 0.63 eV off, against 1.03 eV for predicting no change, but among the metal oxides alone it was hardly better than predicting no change. Barriers for electrons failed the same check (1.6 eV off, no better than no change), and oxynitrides, the interface's own dipole and the other properties are unchecked.", "properties": {"barrier for holes": {"bar": "missed, with an error in a change of 0.63 eV, where 0.5 was allowed and predicting no change gives 1.03", "least_change_taken_as_resolved": "0.65 eV"}}, "failed": {"barrier for electrons": "an error in a change of 1.63 eV, against a bar of 0.50 and 1.60 for predicting no change"}}, "known_limit": "Against 12 measured cases on GaN and SiC, ten of this method's conduction edges were within about 0.8 eV, as often high as low. MgO's was about 3 eV too low, and that of an oxide of Al and Ti 1.5 eV too high. So a change in the barrier for electrons between insulators was no better than predicting none.", "caveats": ["By our own rule, a cell is partly crystallised if its cations' strongest Bragg peak is over half a perfect crystal's. Glassy ones have 0.15 to 0.4 of it, and some lie between.", "The hybrid's gaps of these glasses can miss those of real films by about 2 eV either way. Silica's is 9.9 eV against a measured 8.9 (Afanas'ev and Stesmans, 2000), and MgO's barriers on GaN are 2.3 eV for holes and 0.1 for electrons, against a measured 1.2 and 2.8 (Supardan and colleagues, 2019)."], "quench_ps": 14.1, "partly_crystallised": false, "density_g_cm3": 2.682, "optical_permittivity_zz": 2.734, "gap_ev": {"r2scan": 4.066, "hse06": 5.047, "dielectric_dependent_pbe0": 6.859, "dielectric_dependent_pbe0_with_vibrations": 6.684}, "cations": {"Al": {"anions_around": 4.371, "median_bond_angstrom": 1.826}, "Si": {"anions_around": 4.0, "median_bond_angstrom": 1.668}}, "largest_force_left_ev_angstrom": 0.028, "structure_from_learned_potential": {"lattice_angstrom": [[11.651, 0.0, 0.0], [0.0, 11.651, 0.0], [0.0, 0.0, 11.651]], "sites_fractional": [["Si", 0.3762, 0.5292, 0.3985], ["O", 0.2662, 0.9595, 0.1128], ["N", 0.3732, 0.4198, 0.8639], ["O", 0.6515, 0.9935, 0.3127], ["O", 0.476, 0.5449, 0.4968], ["O", 0.9304, 0.2473, 0.6231], ["O", 0.8697, 0.8189, 0.676], ["Si", 0.9783, 0.8764, 0.2126], ["N", 0.8378, 0.5312, 0.3054], ["O", 0.8231, 0.1409, 0.1672], ["O", 0.4412, 0.8707, 0.2666], ["N", 0.252, 0.0145, 0.3713], ["N", 0.1602, 0.1143, 0.9717], ["N", 0.1506, 0.3934, 0.9451], ["Al", 0.9715, 0.92, 0.6373], ["O", 0.4016, 0.1174, 0.9825], ["Al", 0.0691, 0.2445, 0.9715], ["Al", 0.7569, 0.0039, 0.2071], ["Si", 0.0688, 0.3783, 0.1914], ["Si", 0.7754, 0.6433, 0.3786], ["O", 0.0402, 0.2514, 0.1305], ["Al", 0.3414, 0.9852, 0.2393], ["Si", 0.0519, 0.4983, 0.9906], ["Al", 0.6475, 0.1727, 0.8362], ["Al", 0.4809, 0.4125, 0.1602], ["Si", 0.4191, 0.5482, 0.9239], ["Al", 0.2912, 0.3948, 0.0248], ["O", 0.7136, 0.7263, 0.2809], ["O", 0.3058, 0.1733, 0.7908], ["Al", 0.972, 0.1271, 0.2071], ["Al", 0.5397, 0.9091, 0.5438], ["Al", 0.8284, 0.3576, 0.9377], ["O", 0.3304, 0.6469, 0.8909], ["O", 0.7161, 0.2471, 0.9435], ["Si", 0.998, 0.367, 0.6595], ["Si", 0.1674, 0.1296, 0.3847], ["Al", 0.555, 0.1031, 0.3392], ["O", 0.5672, 0.8087, 0.4259], ["O", 0.5308, 0.2333, 0.7508], ["O", 0.3316, 0.112, 0.597], ["Al", 0.818, 0.144, 0.6259], ["O", 0.6598, 0.8577, 0.6301], ["Al", 0.4334, 0.1162, 0.7107], ["N", 0.0274, 0.419, 0.5251], ["Si", 0.6022, 0.5111, 0.5366], ["O", 0.2788, 0.9658, 0.8453], ["Al", 0.6441, 0.5444, 0.7961], ["N", 0.041, 0.9964, 0.1515], ["O", 0.5145, 0.9947, 0.6796], ["N", 0.0175, 0.1283, 0.3646], ["Al", 0.3034, 0.3343, 0.2567], ["Al", 0.6475, 0.9616, 0.753], ["O", 0.1862, 0.5398, 0.7108], ["Al", 0.0053, 0.2594, 0.4636], ["Al", 0.4574, 0.3692, 0.7348], ["O", 0.165, 0.7772, 0.7668], ["O", 0.6463, 0.3936, 0.4807], ["O", 0.943, 0.4731, 0.7215], ["O", 0.3675, 0.2955, 0.116], ["Al", 0.8081, 0.78, 0.8124], ["O", 0.4423, 0.1068, 0.2328], ["O", 0.2031, 0.4122, 0.17], ["Al", 0.8632, 0.5585, 0.8136], ["Al", 0.201, 0.647, 0.8209], ["O", 0.1072, 0.6259, 0.9543], ["O", 0.9394, 0.2614, 0.9079], ["O", 0.4046, 0.5067, 0.0616], ["O", 0.5756, 0.3042, 0.1192], ["Al", 0.6477, 0.9666, 0.997], ["Al", 0.2309, 0.4064, 0.7808], ["O", 0.6253, 0.097, 0.0894], ["O", 0.4966, 0.0416, 0.4621], ["O", 0.2597, 0.4877, 0.4616], ["O", 0.1215, 0.3129, 0.7142], ["O", 0.0657, 0.9708, 0.7404], ["Si", 0.0183, 0.7561, 0.4312], ["O", 0.0552, 0.7934, 0.3025], ["O", 0.328, 0.3456, 0.659], ["Al", 0.3492, 0.0082, 0.4899], ["O", 0.8475, 0.3093, 0.4186], ["Al", 0.0122, 0.7516, 0.9863], ["N", 0.6847, 0.8762, 0.1211], ["O", 0.7478, 0.4488, 0.844], ["Si", 0.1567, 0.9026, 0.8194], ["O", 0.7412, 0.0925, 0.7432], ["O", 0.5861, 0.0402, 0.8786], ["O", 0.105, 0.8813, 0.9565], ["Si", 0.145, 0.9927, 0.0556], ["O", 0.5682, 0.4743, 0.6786], ["Al", 0.6047, 0.8513, 0.2795], ["O", 0.0243, 0.8824, 0.4978], ["N", 0.9992, 0.4895, 0.1296], ["Al", 0.7492, 0.7311, 0.6082], ["N", 0.4176, 0.429, 0.3001], ["O", 0.8006, 0.3756, 0.1017], ["Al", 0.7134, 0.235, 0.1], ["O", 0.8933, 0.0301, 0.5633], ["O", 0.7079, 0.1847, 0.5386], ["N", 0.8754, 0.942, 0.2933], ["O", 0.3843, 0.8641, 0.5229], ["N", 0.7441, 0.652, 0.7474], ["O", 0.8791, 0.7216, 0.4419], ["O", 0.6412, 0.2263, 0.3311], ["O", 0.029, 0.3649, 0.3214], ["Al", 0.235, 0.2239, 0.6397], ["Al", 0.9418, 0.9982, 0.4206], ["O", 0.1471, 0.1965, 0.5148], ["Al", 0.4183, 0.7848, 0.3946], ["Al", 0.779, 0.7461, 0.135], ["O", 0.7771, 0.6011, 0.0917], ["Al", 0.1466, 0.5315, 0.5467], ["O", 0.9197, 0.7077, 0.8766], ["N", 0.9301, 0.7854, 0.1105], ["N", 0.7029, 0.6146, 0.5053], ["Si", 0.7101, 0.2783, 0.439], ["O", 0.7202, 0.8845, 0.8717], ["O", 0.3602, 0.6586, 0.3514], ["Si", 0.8484, 0.5016, 0.1562], ["Si", 0.2894, 0.0952, 0.9071], ["Al", 0.4796, 0.1742, 0.0986], ["O", 0.0908, 0.6611, 0.4958], ["O", 0.2205, 0.2298, 0.3081], ["Al", 0.924, 0.4427, 0.4001], ["O", 0.9274, 0.4882, 0.9326], ["O", 0.5483, 0.5816, 0.8999]]}, "structure_after_r2scan": {"lattice_angstrom": [[11.66, -0.082, -0.056], [-0.082, 11.544, -0.104], [-0.056, -0.104, 11.664]], "sites_fractional": [["Si", 0.3767, 0.5272, 0.3993], ["O", 0.2657, 0.9584, 0.1101], ["N", 0.3738, 0.4215, 0.8654], ["O", 0.6511, 0.9925, 0.3121], ["O", 0.4765, 0.5485, 0.4986], ["O", 0.9297, 0.2484, 0.6231], ["O", 0.8686, 0.82, 0.6765], ["Si", 0.9786, 0.8766, 0.2126], ["N", 0.8385, 0.5306, 0.3053], ["O", 0.823, 0.1395, 0.1677], ["O", 0.4389, 0.8682, 0.2634], ["N", 0.2509, 0.0132, 0.3689], ["N", 0.1607, 0.1164, 0.9733], ["N", 0.1512, 0.3951, 0.9461], ["Al", 0.9695, 0.9221, 0.6365], ["O", 0.4031, 0.1179, 0.9802], ["Al", 0.0683, 0.2452, 0.9707], ["Al", 0.7561, 0.0019, 0.2071], ["Si", 0.07, 0.3806, 0.1927], ["Si", 0.7757, 0.6437, 0.3784], ["O", 0.0386, 0.253, 0.1293], ["Al", 0.3406, 0.9838, 0.2378], ["Si", 0.0534, 0.4996, 0.9923], ["Al", 0.645, 0.1715, 0.8371], ["Al", 0.4818, 0.4117, 0.1616], ["Si", 0.4215, 0.5509, 0.9273], ["Al", 0.2917, 0.3969, 0.0261], ["O", 0.7125, 0.7242, 0.2805], ["O", 0.3028, 0.1745, 0.7914], ["Al", 0.9719, 0.1293, 0.2059], ["Al", 0.5377, 0.908, 0.5427], ["Al", 0.8293, 0.3563, 0.9377], ["O", 0.3325, 0.6497, 0.8961], ["O", 0.7168, 0.2449, 0.9453], ["Si", 0.9996, 0.3687, 0.6601], ["Si", 0.1667, 0.1285, 0.3819], ["Al", 0.5547, 0.1018, 0.3392], ["O", 0.5652, 0.8079, 0.4229], ["O", 0.5283, 0.2326, 0.754], ["O", 0.3287, 0.1086, 0.5985], ["Al", 0.8159, 0.1447, 0.6266], ["O", 0.6564, 0.856, 0.6299], ["Al", 0.4298, 0.1136, 0.713], ["N", 0.0288, 0.4204, 0.5266], ["Si", 0.6018, 0.5115, 0.5374], ["O", 0.2779, 0.966, 0.8458], ["Al", 0.645, 0.5434, 0.7982], ["N", 0.0414, 0.9981, 0.1519], ["O", 0.5121, 0.9933, 0.6791], ["N", 0.0162, 0.1289, 0.3638], ["Al", 0.3039, 0.3321, 0.2555], ["Al", 0.6451, 0.9598, 0.7531], ["O", 0.1899, 0.5409, 0.7116], ["Al", 0.0075, 0.2621, 0.4614], ["Al", 0.4573, 0.3693, 0.7364], ["O", 0.164, 0.7762, 0.7671], ["O", 0.6433, 0.3929, 0.4801], ["O", 0.9455, 0.4756, 0.7228], ["O", 0.3683, 0.2962, 0.1149], ["Al", 0.8102, 0.7811, 0.8132], ["O", 0.4423, 0.1064, 0.232], ["O", 0.2049, 0.4133, 0.1721], ["Al", 0.8638, 0.5586, 0.815], ["Al", 0.2031, 0.6485, 0.8243], ["O", 0.1085, 0.6284, 0.9556], ["O", 0.9394, 0.2603, 0.905], ["O", 0.4083, 0.5091, 0.0644], ["O", 0.5771, 0.3046, 0.1198], ["Al", 0.6463, 0.9631, 0.9967], ["Al", 0.2333, 0.4073, 0.7801], ["O", 0.6244, 0.0948, 0.0894], ["O", 0.4951, 0.0414, 0.4611], ["O", 0.2606, 0.4859, 0.4624], ["O", 0.1224, 0.313, 0.7137], ["O", 0.0648, 0.9724, 0.7412], ["Si", 0.0212, 0.7576, 0.4298], ["O", 0.0574, 0.7956, 0.3019], ["O", 0.3289, 0.3455, 0.6586], ["Al", 0.3477, 0.0067, 0.4884], ["O", 0.8475, 0.3114, 0.4197], ["Al", 0.0126, 0.752, 0.9868], ["N", 0.6825, 0.8726, 0.1202], ["O", 0.7478, 0.4467, 0.8441], ["Si", 0.1545, 0.9032, 0.8196], ["O", 0.738, 0.0931, 0.7423], ["O", 0.5845, 0.0371, 0.8789], ["O", 0.1026, 0.8834, 0.9555], ["Si", 0.1446, 0.9951, 0.0563], ["O", 0.5679, 0.4738, 0.6787], ["Al", 0.603, 0.8487, 0.277], ["O", 0.0253, 0.8854, 0.4985], ["N", 0.0022, 0.4924, 0.1314], ["Al", 0.747, 0.7306, 0.6109], ["N", 0.4203, 0.4259, 0.3022], ["O", 0.8044, 0.3734, 0.1018], ["Al", 0.7139, 0.2341, 0.1012], ["O", 0.8902, 0.03, 0.5625], ["O", 0.7071, 0.1855, 0.5381], ["N", 0.8745, 0.9396, 0.2925], ["O", 0.3824, 0.862, 0.5195], ["N", 0.7443, 0.651, 0.7484], ["O", 0.8827, 0.7221, 0.4392], ["O", 0.6432, 0.2251, 0.3294], ["O", 0.0283, 0.3667, 0.3216], ["Al", 0.2346, 0.2231, 0.6389], ["Al", 0.9401, 0.9986, 0.4207], ["O", 0.149, 0.1982, 0.512], ["Al", 0.4166, 0.7832, 0.3906], ["Al", 0.7785, 0.7449, 0.1355], ["O", 0.7769, 0.598, 0.0919], ["Al", 0.1492, 0.5333, 0.5468], ["O", 0.9213, 0.7077, 0.8752], ["N", 0.9297, 0.7841, 0.11], ["N", 0.7047, 0.6143, 0.5049], ["Si", 0.7105, 0.2788, 0.4393], ["O", 0.7214, 0.8854, 0.8717], ["O", 0.3585, 0.6545, 0.348], ["Si", 0.8508, 0.5018, 0.1569], ["Si", 0.2882, 0.0974, 0.9074], ["Al", 0.481, 0.173, 0.0987], ["O", 0.0941, 0.6627, 0.4936], ["O", 0.2172, 0.2275, 0.3023], ["Al", 0.9252, 0.4457, 0.4021], ["O", 0.9281, 0.4888, 0.9344], ["O", 0.5507, 0.5845, 0.9018]]}, "run_times": ["r²SCAN and HSE06 on the channel's crystal in our DFT code (4 atoms): 11 s on 16 vCPUs (Intel Xeon).", "melt and quench of the insulator on the channel with PET-MAD, 10 runs (309 atoms): 877 to 7,105 s each on 16 vCPUs (AMD EPYC, Intel Xeon).", "r²SCAN relaxation of the stack in our DFT code, 10 runs (399 atoms): 389 to 1,146 s each on 16 vCPUs (AMD EPYC, Intel Xeon).", "melt, quench and vibrations of the glass with PET-MAD, on its energy's gradient, 6 runs (125 atoms): 3,963 to 4,292 s each on 4 vCPUs (AMD EPYC).", "r²SCAN relaxation of the glass in our DFT code, 6 runs (125 atoms): 87 to 322 s each on 16 vCPUs (AMD EPYC).", "levels of the glass in our DFT code, once with HSE06 and twice with dielectric-dependent PBE0, 6 runs (125 atoms): 143 to 251 s each on 16 vCPUs (AMD EPYC, Intel Xeon)."]}